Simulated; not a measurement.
{"formula": "Sc2AlF9", "space_group": "P-3m1", "property": "orbital make-up of the electronic states", "method": {"name": "r²SCAN, with Löwdin's projections of the states", "program": "our DFT code", "known_error": "In our tests on 61 crystals, our DFT code and VASP agreed within 0.05 eV on a centre and 1 point on a share nine times in ten, but another choice of orbitals often changes a share by 10 to 60% of itself, and typically moves a centre by 0.1 eV, or by 0.3 for an early metal's d and 0.7 for a metal's p."}, "notes": ["Our DFT code projects the states on free atoms' orbitals, made orthogonal by Löwdin's method, and our own script averages over energy, so counts and shares are approximate.", "A shell's centre is the mean energy of the middle 80% of its filled states, over all its element's atoms, and its marks are the means around their 10% and 90% points. Its count includes its share of the bonds, so a formally empty shell has one too.", "What a shell has below the lowest energy that is counted, as in the 2s bands of N, O and F, is left out, so its count can be short.", "Energies are from the valence-band top, and states are counted down to −12 eV. A shell may have gaps between its marks, so its centre is a mean and needn't be a level. Weight in a distant band can pull a mark far out, and the centre too.", "The shares of the highest filled and the lowest empty state are means over any states that are degenerate with them. Those within 0.3 eV can differ, since a flatter band nearby can outweigh that state.", "The rest of the states lies in shells that aren't named, such as most elements' outer s, or in no orbital, as between the atoms. Most metals' empty p shells aren't projected on, so their neighbours' counts and shares take in part of that weight.", "The d shell of Sc is wide enough to take in part of the neighbours' states, so its weight in the filled states can be too high.", "The remaining notes are on the crystal's structure and ground state.", "The gap of a halide in r²SCAN is typically 25 to 35% too narrow, by our tests."], "structure": {"cell": {"a": 5.486, "c": 6.748}, "sites": [["Sc", "2d", "1/3", "2/3", 0.3188], ["Al", "1a", 0, 0, 0], ["F", "3f", 0.5, 0, 0.5], ["F", "6i", 0.1561, 0.8439, 0.1531]], "relaxed_in": "r²SCAN", "starting_structure": "a calculated one, made by putting other elements into a structure from the Materials Project or the Crystallography Open Database and relaxing it with the learned potential PET-OMat"}, "values": {"filled_shells": {"Sc 3d": {"electrons_per_atom": 1.0, "centre_eV": -2.25, "lower_mark_eV": -3.5, "upper_mark_eV": -1.0}, "Al 3p": {"electrons_per_atom": 0.5, "centre_eV": -3.09, "lower_mark_eV": -3.5, "upper_mark_eV": -1.2}, "F 2p": {"electrons_per_atom": 5.6, "centre_eV": -1.54, "lower_mark_eV": -3.3, "upper_mark_eV": -0.3}}, "shares_within_0.3_eV_of_the_valence_band_top_percent": {"F 2p": 100}, "shares_within_0.3_eV_of_the_conduction_band_bottom_percent": {"Sc 3d": 94, "F 2p": 5, "the rest": 1}, "shares_of_the_highest_filled_state_percent": {"F 2p": 100}, "shares_of_the_lowest_empty_state_percent": {"Sc 3d": 94, "F 2p": 4, "the rest": 2}}, "ground_state": {"method": "r²SCAN", "program": "our DFT code", "energy_above_hull_meV_per_atom": 6, "magnetic_order": "none"}, "run_times": {"this_property": ["Our DFT code, r²SCAN single point with density of states (12 atoms, 144 k-points, 1,296-point k-mesh for the density of states): 10 s on 16 vCPUs (AMD EPYC)."]}}